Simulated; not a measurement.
{"formula": "Fe5NiIr4", "space_group": "P4/mmm", "property": "orbital make-up of the electronic states", "method": {"name": "r²SCAN, with Löwdin's projections of the states", "program": "our DFT code", "known_error": "In our tests on 61 crystals, our DFT code and VASP agreed within 0.05 eV on a centre and 1 point on a share nine times in ten, but another choice of orbitals often changes a share by 10 to 60% of itself, and typically moves a centre by 0.1 eV, or by 0.3 for an early metal's d and 0.7 for a metal's p."}, "notes": ["Our DFT code projects the states on free atoms' orbitals, made orthogonal by Löwdin's method, and our own script averages over energy, so counts and shares are approximate.", "A shell's centre is the mean energy of the middle 80% of its filled states, over all its element's atoms, and its marks are the means around their 10% and 90% points. Its count includes its share of the bonds, so a formally empty shell has one too.", "Energies are from the Fermi level, and states are counted down to −12 eV. A shell may have gaps between its marks, so its centre is a mean and needn't be a level. Weight in a distant band can pull a mark far out, and the centre too.", "Densities of states are of both spins, and are converged to about 5%, except beside narrow peaks and in dips. Those at the Fermi level are averaged over about 0.1 eV, so beside a steep edge they take in its tail.", "The rest of the states lies in shells that aren't named, such as most elements' outer s, or in no orbital, as between the atoms. Most metals' empty p shells aren't projected on, so their neighbours' counts and shares take in part of that weight.", "These states are calculated without spin–orbit coupling, which would split Ir 5d.", "The remaining notes are on the crystal's structure and ground state.", "r²SCAN puts the magnetic metals Cr, Fe and Co too low in energy beside many of their compounds, so one that has been made can seem unstable, most of all where that element is among its competing phases.", "r²SCAN can give a metal moments that are too large, or that the real one lacks, and can choose the wrong order."], "caution": "The crystal's structure or ground state is in some doubt; see the notes after the results.", "structure": {"cell": {"a": 2.829, "c": 16.244}, "sites": [["Fe", "1a", 0, 0, 0], ["Fe", "2g", 0, 0, 0.2056], ["Fe", "2g", 0, 0, 0.4094], ["Ni", "1d", 0.5, 0.5, 0.5], ["Ir", "2h", 0.5, 0.5, 0.1031], ["Ir", "2h", 0.5, 0.5, 0.3098]], "relaxed_in": "r²SCAN", "starting_structure": "a calculated one from the Alexandria database"}, "values": {"filled_shells": {"Fe 3d": {"electrons_per_atom": 6.5, "centre_eV": -3.85, "lower_mark_eV": -5.8, "upper_mark_eV": -1.4}, "Ni 3d": {"electrons_per_atom": 8.9, "centre_eV": -2.02, "lower_mark_eV": -3.9, "upper_mark_eV": -0.8}, "Ir 5d": {"electrons_per_atom": 8.1, "centre_eV": -3.43, "lower_mark_eV": -6.0, "upper_mark_eV": -1.0}}, "states_at_the_fermi_level_per_eV_per_atom": 0.37, "mean_states_per_eV_per_atom_in_ranges_from_the_fermi_level": {"−1.5 to 0 eV": 0.93, "−0.3 to 0 eV": 0.44, "0 to 0.3 eV": 0.4, "0 to 1.5 eV": 1.16}, "shares_at_the_fermi_level_percent": {"Fe 3d": 40, "Ir 5d": 28, "Ni 3d": 14, "the rest": 18}, "states_at_the_fermi_level_per_eV_per_atom_of_its_element": {"Fe 3d": 0.3, "Ni 3d": 0.53, "Ir 5d": 0.26}}, "ground_state": {"method": "r²SCAN", "program": "our DFT code", "energy_above_hull_meV_per_atom": 32, "magnetic_order": "antiferromagnetic"}, "notes_on_the_results": {"notes": ["Within 1.5 eV of the Fermi level the density of states, per eV and atom and averaged over about 0.1 eV, is highest (1.87) at +1.25 eV. Within 1.5 eV of the Fermi level it is lowest (0.37) at +0.05 eV.", "The remaining notes are on the crystal's structure and ground state.", "In its magnetic order, a distortion strains the crystal by up to 0.7%, which is averaged out in the structure that is given."]}, "run_times": {"this_property": ["Our DFT code, r²SCAN single point with density of states (20 atoms, 252 k-points, 1,104-point k-mesh for the density of states, spin-polarised): 4.6 min on 16 vCPUs (Intel Xeon)."]}}